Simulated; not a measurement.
{"formula": "C18H20", "space_group": "P2_1/c", "property": "band gap", "method": {"name": "HSE06, without phonons or spin–orbit coupling, but for the values that name the coupling", "program": "dft", "known_error": "In our tests on crystals of molecules or rare-gas atoms, HSE06's gap was 2 to 4.6 eV narrower than our G₀W₀'s and 3.8 narrower than one measured band gap, though 0.3 above one edge of absorption."}, "notes": ["HSE06's band edges were sought on its k-mesh, at points where the ground state's bands lie at or near their edges, and where its own levels pointed to a narrower gap. So a place that symmetry doesn't fix is usually taken from those bands, and is only rough.", "Coordinates of k are in the reciprocal axes of the conventional cell."], "structure": {"cell": {"a": 5.35, "b": 17.623, "c": 7.34, "beta": 115.55}, "sites": [["C", "4e", 0.0457, 0.021, 0.3226], ["C", "4e", 0.0337, 0.5627, 0.8761], ["C", "4e", 0.0342, 0.7093, 0.4953], ["C", "4e", 0.062, 0.1127, 0.808], ["C", "4e", 0.1214, 0.6624, 0.6639], ["C", "4e", 0.147, 0.0712, 0.5098], ["C", "4e", 0.2396, 0.2074, 0.1495], ["C", "4e", 0.3361, 0.1109, 0.9553], ["C", "4e", 0.4246, 0.1579, 0.1238], ["H", "4e", 0.1525, 0.1307, 0.4686], ["H", "4e", 0.1793, 0.0277, 0.245], ["H", "4e", 0.1621, 0.5389, 0.2849], ["H", "4e", 0.18, 0.7475, 0.4765], ["H", "4e", 0.2455, 0.5801, 0.9787], ["H", "4e", 0.3069, 0.2444, 0.2803], ["H", "4e", 0.3355, 0.6649, 0.7766], ["H", "4e", 0.3607, 0.0552, 0.6108], ["H", "4e", 0.3601, 0.6566, 0.2662], ["H", "4e", 0.4838, 0.0732, 0.9366]], "relaxed_in": "r²SCAN+rVV10", "starting_structure": "a measured one from the Crystallography Open Database"}, "values": {"band_gap_eV": 5.29, "gap_type": "indirect, but nearly direct", "valence_top_at": "Γ", "conduction_bottom_at": "zone-boundary point k = (0, 0.5, 0.5)", "least_direct_gap_eV": 5.31, "least_direct_gap_at": "near k = (0.02, 0.07, 0.43)", "band_gap_with_spin_orbit_eV": 5.29}, "ground_state": {"method": "r²SCAN+rVV10", "program": "dft", "energy_above_hull_meV_per_atom": 102, "band_gap_eV": 4.5, "magnetic_order": "none"}, "notes_on_the_results": {"notes": ["Spin–orbit coupling doesn't change the gap in r²SCAN on this structure, and so is taken not to change HSE06's.", "The remaining notes are on the crystal's structure and ground state.", "Its volume ends 8% smaller than in the measured structure from which it began. The calculation leaves out thermal and zero-point expansion."]}, "run_times": {"this_property": ["HSE06 single point with band energies (76 atoms, 10 k-points, bands at 11 k-points): 36 s on 16 vCPUs (AMD EPYC).", "r²SCAN single point, 2 runs (76 atoms): 10 s (18 k-points) and 19 s (80 k-points) on 16 vCPUs (AMD EPYC).", "r²SCAN single point with band energies, 3 runs (76 atoms, 18 k-points): from 13 s (bands at 47 k-points) to 20 s (bands at 48 k-points) on 16 vCPUs (AMD EPYC), summing to 50 s.", "r²SCAN+SOC single point with band energies (76 atoms, 18 k-points, with a search for the band edges over many further k-points): 20 s on 16 vCPUs (AMD EPYC).", "Together these used 36 vCPU-minutes.", "Of these, the runs added for a study of the band edges with spin–orbit coupling (methods run: r²SCAN, r²SCAN+SOC) used 26 vCPU-minutes.", "A calculation may also rest on runs that weren't added for it."]}}